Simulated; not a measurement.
{"formula": "Zr4BN", "space_group": "Imma", "property": "plasma frequency and Fermi velocity", "method": {"name": "r²SCAN", "program": "The DFT code and BoltzTraP2 26.3.1", "known_error": "In our tests on 28 metals, its plasma frequencies missed the measured ones by 13% in the median and were mostly too high, most of all in the magnets Fe and FeSn, at 1.7 and 2.6 times the measured."}, "notes": ["BoltzTraP2 interpolated the bands from 3375 irreducible k-points. The sums over the Fermi surface are at 300 K, without spin–orbit coupling. The plasma frequency is Drude's, unscreened. All electrons are taken to have one mean free path λ, which isn't calculated. Correlations that make electrons heavier are left out."], "structure": {"cell": {"a": 6.631, "b": 6.743, "c": 9.462}, "sites": [["Zr", "8h", 0, 0.0185, 0.2461], ["Zr", "8i", 0.2456, 0.25, 0.0088], ["B", "4a", 0, 0, 0], ["N", "4c", 0.25, 0.25, 0.25]], "relaxed_in": "r²SCAN", "starting_structure": "a calculated one from the Alexandria database"}, "values": {"plasma_frequency_eV": 2.59, "rms_fermi_velocity_1e5_m_per_s": 3.68, "resistivity_times_mean_free_path_1e-16_ohm_m2": 28.5, "lowest_plasma_frequency_eV": 2.4, "highest_plasma_frequency_eV": 2.83, "resistivity_times_mean_free_path_along_best_axis_1e-16_ohm_m2": 25.9, "resistivity_times_mean_free_path_along_worst_axis_1e-16_ohm_m2": 30.0}, "ground_state": {"method": "r²SCAN", "program": "dft", "energy_above_hull_meV_per_atom": 51, "magnetic_order": "none"}, "notes_on_the_results": {"notes": ["The plasma frequency is 2.83 eV along a, 2.51 along b and 2.40 along c, with a root mean square of 2.59. On their own k-mesh, these sums have 0.33 states per eV and atom at the Fermi level.", "The resistivity times λ is 25.9 × 10⁻¹⁶ Ω m² along a, 29.9 along b and 30.0 along c, with a harmonic mean of 28.5."]}, "run_times": {"this_property": ["r²SCAN single point with band energies, 10 runs (12 atoms, 6×6×6 k-mesh): from 8 s (bands at 64 k-points) to 61 s (bands at 1,688 k-points) on 16 vCPUs, summing to 4.2 min.", "BoltzTraP2, band interpolation and Boltzmann transport, 4 runs (12 atoms): from 3 s (7 bands, 64 irreducible k-points) to 9 s (8 bands, 1,166 irreducible k-points) on 4 vCPUs (AMD EPYC), summing to 20 s.", "BoltzTraP2, band interpolation and Boltzmann transport (12 atoms, 8 bands, 3,375 irreducible k-points): 43 s on 32 vCPUs (Intel Xeon).", "Together these used 91 vCPU-minutes."]}}